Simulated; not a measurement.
{"formula": "Ni2Sc2O7", "space_group": "Fd-3m", "property": "phonon spectrum", "method": {"name": "harmonic phonons by finite displacements in r²SCAN+U", "program": "The DFT code for the forces and phonopy 4.13 for the interpolation, with our own scripts for the force constants and sums", "known_error": "In our tests of r²SCAN on insulators without moments, the highest optical frequency at Γ, without any longitudinal shift, was typically 1.3% from the measured one (91 crystals) and the entropy at 298 K 1.2% (62), with nine in ten within about 6 and 4%, but one soft polar mode was 30% too low."}, "notes": ["The force constants are from frozen waves at 3 distinct wavevectors, on a superlattice that is at least 13 Å across.", "The LO–TO splitting is from Born charges and ε∞ found by perturbation theory with r²SCAN+U.", "The sums over the modes are given whether or not the crystal survives to each temperature, and leave out anharmonicity and thermal expansion.", "An instability between the calculated wavevectors could be missed, as could a weak one to a uniform strain.", "The Debye temperature is that of a Debye spectrum with the same mean frequency, and can lie far from the usual one, which rests on the sound waves.", "The dispersion's lines are in the reciprocal axes of the conventional cell, and run from Γ up to the wave that doubles the primitive cell. A point with * is interpolated, which is least sure for the lowest branches, and can make a real mode imaginary. At ζ = 0 the longitudinal modes have their shift for that direction.", "The remaining notes are on the crystal's structure and ground state.", "In a compound of low-spin Fe, Co or Ni without moments, the gap in r²SCAN+U can be too wide as well as too narrow."], "structure": {"origin_choice": 2, "cell": {"a": 9.452}, "sites": [["Ni", "16c", 0, 0, 0], ["Sc", "16d", 0.5, 0.5, 0.5], ["O", "8b", 0.375, 0.375, 0.375], ["O", "48f", 0.3351, 0.125, 0.125]], "relaxed_in": "r²SCAN+U (U = 2.4 eV on Ni)", "starting_structure": "a guess, made by putting other elements into another crystal's structure, and relaxing or resizing it with learned potentials"}, "values": {"has_imaginary_modes": false, "highest_frequency_cm-1": 766, "optical_frequencies_at_gamma_cm-1": [115, 115, 115, 178, 178, 187, 187, 187, 259, 259, 259, 278, 278, 278, 282, 282, 282, 312, 312, 321, 321, 321, 358, 358, 358, 369, 381, 381, 381, 401, 401, 401, 445, 445, 468, 468, 468, 475, 475, 475, 495, 541, 566, 591, 591, 591, 599, 599, 599, 604, 604, 643, 643, 643, 672, 672, 672, 711, 711, 711, 733, 733, 733], "frequencies_at_zone_boundary_cm-1": {"L": [117, 126, 126, 142, 142, 179, 179, 189, 189, 227, 231, 231, 245, 245, 250, 250, 256, 256, 272, 272, 300, 301, 326, 326, 336, 358, 361, 365, 365, 370, 394, 394, 404, 410, 410, 416, 455, 455, 492, 499, 501, 501, 503, 503, 530, 548, 548, 553, 553, 570, 607, 618, 626, 626, 642, 662, 662, 674, 674, 696, 701, 701, 712, 748, 748, 759], "X": [126, 126, 155, 155, 159, 159, 163, 163, 217, 217, 241, 241, 246, 246, 257, 257, 264, 264, 274, 274, 283, 283, 331, 331, 333, 333, 356, 356, 373, 373, 399, 399, 410, 410, 416, 416, 462, 462, 491, 491, 497, 497, 526, 526, 536, 536, 539, 539, 539, 539, 608, 608, 634, 634, 659, 659, 664, 664, 680, 680, 708, 708, 726, 726, 766, 766]}, "dispersion_cm-1": {"(ζ, 0, 0)": {"ζ = 0": [0, 0, 0, 115, 115, 115, 178, 178, 187, 187, 223, 259, 259, 265, 278, 278, 278, 282, 282, 282, 312, 312, 321, 321, 321, 358, 358, 358, 369, 381, 381, 382, 401, 401, 401, 445, 445, 468, 468, 468, 475, 475, 495, 509, 541, 566, 591, 591, 593, 599, 599, 599, 604, 604, 643, 643, 643, 672, 672, 711, 711, 711, 725, 733, 733, 733], "ζ = 1/2*": [85, 85, 128, 128, 136, 160, 176, 196, 199, 199, 219, 219, 226, 255, 255, 278, 278, 282, 284, 298, 303, 303, 305, 310, 324, 347, 364, 369, 372, 384, 384, 395, 395, 406, 406, 453, 463, 463, 464, 480, 485, 487, 487, 502, 553, 555, 558, 565, 565, 584, 604, 606, 606, 636, 651, 651, 656, 667, 667, 701, 709, 709, 724, 732, 750, 750], "ζ = 1": [126, 126, 155, 155, 159, 159, 163, 163, 217, 217, 241, 241, 246, 246, 257, 257, 264, 264, 274, 274, 283, 283, 331, 331, 333, 333, 356, 356, 373, 373, 399, 399, 410, 410, 416, 416, 462, 462, 491, 491, 497, 497, 526, 526, 536, 536, 539, 539, 539, 539, 608, 608, 634, 634, 659, 659, 664, 664, 680, 680, 708, 708, 726, 726, 766, 766]}, "(ζ, ζ, 0)": {"ζ = 0": [0, 0, 0, 115, 115, 115, 178, 178, 187, 187, 223, 259, 259, 265, 278, 278, 278, 282, 282, 282, 312, 312, 321, 321, 321, 358, 358, 358, 369, 381, 381, 382, 401, 401, 401, 445, 445, 468, 468, 468, 475, 475, 495, 509, 541, 566, 591, 591, 593, 599, 599, 599, 604, 604, 643, 643, 643, 672, 672, 711, 711, 711, 725, 733, 733, 733], "ζ = 1/2*": [112, 121, 124, 136, 155, 168, 184, 184, 207, 212, 214, 218, 234, 246, 255, 259, 267, 274, 290, 291, 304, 308, 315, 316, 325, 337, 350, 357, 366, 394, 396, 398, 403, 405, 412, 425, 452, 469, 474, 488, 493, 499, 507, 511, 534, 537, 551, 557, 566, 569, 592, 618, 623, 631, 651, 655, 661, 676, 677, 689, 701, 708, 714, 742, 750, 762], "ζ = 1": [126, 126, 155, 155, 159, 159, 163, 163, 217, 217, 241, 241, 246, 246, 257, 257, 264, 264, 274, 274, 283, 283, 331, 331, 333, 333, 356, 356, 373, 373, 399, 399, 410, 410, 416, 416, 462, 462, 491, 491, 497, 497, 526, 526, 536, 536, 539, 539, 539, 539, 608, 608, 634, 634, 659, 659, 664, 664, 680, 680, 708, 708, 726, 726, 766, 766]}, "(ζ, ζ, ζ)": {"ζ = 0": [0, 0, 0, 115, 115, 115, 178, 178, 187, 187, 223, 259, 259, 265, 278, 278, 278, 282, 282, 282, 312, 312, 321, 321, 321, 358, 358, 358, 369, 381, 381, 382, 401, 401, 401, 445, 445, 468, 468, 468, 475, 475, 495, 509, 541, 566, 591, 591, 593, 599, 599, 599, 604, 604, 643, 643, 643, 672, 672, 711, 711, 711, 725, 733, 733, 733], "ζ = 1/4*": [78, 78, 116, 132, 132, 136, 182, 182, 190, 190, 240, 245, 245, 245, 256, 256, 276, 276, 278, 294, 294, 317, 323, 323, 325, 346, 360, 367, 367, 388, 388, 391, 392, 400, 400, 455, 455, 463, 475, 475, 475, 490, 490, 502, 551, 565, 567, 567, 578, 578, 587, 616, 620, 620, 643, 654, 654, 672, 672, 706, 706, 707, 711, 741, 741, 750], "ζ = 1/2": [117, 126, 126, 142, 142, 179, 179, 189, 189, 227, 231, 231, 245, 245, 250, 250, 256, 256, 272, 272, 300, 301, 326, 326, 336, 358, 361, 365, 365, 370, 394, 394, 404, 410, 410, 416, 455, 455, 492, 499, 501, 501, 503, 503, 530, 548, 548, 553, 553, 570, 607, 618, 626, 626, 642, 662, 662, 674, 674, 696, 701, 701, 712, 748, 748, 759]}}, "density_of_states": {"bin_width_cm-1": 40, "percent_of_modes": [0, 0, 1, 6, 5, 5, 9, 7, 7, 6, 6, 5, 8, 7, 3, 5, 7, 6, 4, 1]}, "mean_frequency_cm-1": 424, "mean_frequency_by_element_cm-1": {"Ni": 368, "Sc": 240, "O": 493}, "debye_temperature_of_the_mean_frequency_K": 814, "widest_gap_cm-1": 0, "zero_point_energy_meV_per_atom": 78.9, "vibrational_free_energy_meV_per_atom": {"50 K": 79, "100 K": 78, "200 K": 73, "298 K": 61, "600 K": -8, "1000 K": -153}, "vibrational_entropy_J_per_K_mol_atoms": {"50 K": 0.4, "100 K": 2.3, "200 K": 8.3, "298 K": 14.4, "600 K": 28.7, "1000 K": 40.6}, "isochoric_heat_capacity_J_per_K_mol_atoms": {"50 K": 1.1, "100 K": 5.0, "200 K": 12.8, "298 K": 17.5, "600 K": 22.6, "1000 K": 24.1}, "isochoric_specific_heat_at_298_K_J_per_g_K": 0.604, "mean_on_site_force_constant_N_per_m": {"Ni": 560, "Sc": 190, "O": 255}, "rms_displacement_along_one_axis_at_298_K_Å": {"Ni": 0.046, "Sc": 0.073, "O": 0.064}, "rms_displacement_along_one_axis_at_0_K_Å": {"Ni": 0.031, "Sc": 0.044, "O": 0.05}}, "ground_state": {"method": "r²SCAN+U", "program": "dft", "energy_above_hull_meV_per_atom": 43, "magnetic_order": "none"}, "notes_on_the_results": {"notes": ["The optical frequencies at Γ are without the shift of the longitudinal modes, which takes none above the highest.", "The zone's boundary is listed only where a wave doubles the cell. The softest mode there has 100% of its kinetic energy on Sc, and moves the atoms mostly across the wavevector. Sc moves furthest.", "The spectrum has no gap wider than 6 cm⁻¹."]}, "run_times": {"this_property": ["r²SCAN+U single point (22 atoms, 128 k-points): 17 s on 4 vCPUs (AMD EPYC).", "r²SCAN+U single point, 19 runs: from 17 s (22 atoms, 128 k-points) to 54 s (44 atoms, 64 k-points) on 16 vCPUs (AMD EPYC), summing to 12 min.", "r²SCAN+U DFPT permittivity and Born charges with their ground state (22 atoms, 5×5×5 k-mesh, 8×8×8 k-mesh for the field's response in a reduced basis): 3.9 min on 16 vCPUs (AMD EPYC).", "phonopy, phonon spectrum and thermal properties from given force constants (22 atoms): 5 s on 4 vCPUs (AMD EPYC).", "phonopy, phonon density of states from given force constants (22 atoms): 3 s on 4 vCPUs (AMD EPYC).", "phonopy, phonon dispersion from given force constants (22 atoms): 2 s on 4 vCPUs (AMD EPYC).", "Together these used 4.2 vCPU-hours."]}}